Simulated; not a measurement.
{"formula": "Rb3CdZn2F9", "space_group": "P-3m1", "property": "electric field gradients and quadrupole couplings", "method": {"name": "r²SCAN", "program": "dft", "known_error": "In our tests on 74 crystals, 83 quadrupole couplings of various elements lay typically 10% from the measured ones, and within 25% four times in five, though small ones can be far off."}, "notes": ["The gradients are for atoms at rest. Vzz is the tensor's principal value of largest size. A coupling is the size of eQVzz/h, for the isotope's tabulated quadrupole moment Q (Stone, IAEA, INDC(NDS)-0833, 2021). A site's number counts its element's sites in the structure's order.", "The remaining notes are on the crystal's structure and ground state.", "The gap of a halide in r²SCAN is typically 25 to 35% too narrow, by our tests."], "values": {"sites": {"Rb1": {"Vzz_1e21_V_per_m2": 0.89, "asymmetry": 0.0, "isotope": "87Rb", "quadrupole_coupling_size_MHz": 2.86, "highest_NQR_line_MHz": 1.43}, "Rb2": {"Vzz_1e21_V_per_m2": -0.29, "asymmetry": 0.0, "isotope": "87Rb", "quadrupole_coupling_size_MHz": 0.933, "highest_NQR_line_MHz": 0.467}, "Cd": {"Vzz_1e21_V_per_m2": -1.06, "asymmetry": 0.0}, "Zn": {"Vzz_1e21_V_per_m2": 0.186, "asymmetry": 0.0, "Vzz_axis": "along c", "isotope": "67Zn", "quadrupole_coupling_size_MHz": 0.548, "highest_NQR_line_MHz": 0.164}, "F1": {"Vzz_1e21_V_per_m2": 9.87, "asymmetry": 0.01}, "F2": {"Vzz_1e21_V_per_m2": 9.13, "asymmetry": 0.01}}}, "structure": {"cell": {"a": 5.939, "c": 7.294}, "sites": [["Rb", "1a", 0, 0, 0], ["Rb", "2d", "1/3", "2/3", 0.3316], ["Cd", "1b", 0, 0, 0.5], ["Zn", "2d", "1/3", "2/3", 0.8436], ["F", "3e", 0.5, 0, 0], ["F", "6i", 0.1742, 0.8258, 0.6788]], "relaxed_in": "r²SCAN", "starting_structure": "a calculated one from the Alexandria database"}, "ground_state": {"method": "r²SCAN", "program": "dft", "energy_above_hull_meV_per_atom": 1, "magnetic_order": "none"}, "run_times": {"this_property": ["r²SCAN single point with electric field gradients (15 atoms, 240 k-points): 26 s on 4 vCPUs (Intel Xeon)."]}}